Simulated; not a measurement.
{"fragment": "H", "formula": "H", "covered_by": "dmbd*, 2 in the cell, or 1.3 a nm²", "abbreviations": {"dmbd": "2,3-dimethylbutadiene, C6H10"}, "face": "Ru(0001)", "about": "Part of a network of reactions for the thermal atomic layer deposition of Ru on itself. The slab was cut from the crystal at rev-vdW-DF2's lattice (a = 2.711, c = 4.276 Å), and is 6.4 Å thick, with its lowest 50% of atoms held. In rev-vdW-DF2's tests of this slab with Cl, CO and an adatom, a finer k-mesh than the energies' moved an energy of adsorption by up to 0.01 eV (0.5%), a wider cell (where the site was the same) by 0.01 eV (0.6%), and more held layers by 0.07 eV (3.3%), where the percentages are of those energies' mean size.", "method": "Plane-wave PAW DFT in our DFT code. rev-vdW-DF2 made the structures and vibrations, from starts that learned potentials proposed, and r²SCAN+rVV10, optB88-vdW and RPBE are single points on those structures. optB88-vdW is close kin to rev-vdW-DF2, so their agreement shows little. RPBE has no dispersion, so it binds large fragments too weakly, to the slab and to each other. A star marks what is adsorbed. Energies are electronic, with no zero-point energy unless they say so. PET-MAD ran with D3 dispersion. The slab is Ru100, with its lowest 50 atoms held, in a cell of 1.59 nm² by 25 Å, with a dipole correction. Its k-mesh is 2×2 shifted for structures and 3×3 shifted for energies, which are extrapolated from a Gaussian smearing of 0.2 eV. Each energy had a search for lower electronic states. rev-vdW-DF2's also tested for a magnet, and the other methods have spin only where it found one. In a bond or a structure the slab's atoms are marked (s) and the layer's (l), and z is from the slab's highest atom under the layer alone. Atoms count as bonded within 1.22 times the sum of their covalent radii plus 0.1 Å, and hollows of different stacking aren't told apart. Wavenumbers are with the slab held still, so by the reduced mass the stretch of a bond to one of its atoms is too low, by up to about half where that atom is much the lighter. The layer is held still too, so the stretch of a heavy atom's bond to one of its light atoms can be several times too low. The layer's copies are spectators, and whatever the equation names is added to them. Every structure has that same count, which stay whole on the slab but are arranged anew, and its energy is taken against the layer alone, as its own search arranged it, which needn't be the lowest way. What is added can squeeze the spectators into the rest of a small cell, which can cost more than on a wide face at this coverage. Only a metal atom that is added, bare or in a complex, may bond to spectators, and not if one of its ligands is their like. Any other bond to one counts as another species, and so as another step. Whether such a layer would form, or last at a process's temperature, isn't tested here.", "the_layer_alone_in_rev-vdW-DF2": {"copies_by_their_bonds": {"C to 1 Ru (×2); C to 2 Ru; C to 3 Ru; H to 1 Ru (×2)": 1, "C to 1 Ru (×3); C to 3 Ru": 1}}, "known_errors": ["Against 9 binding energies of H, O and small molecules on Ru, Rh and Ir, derived from measurements, the mean absolute error was 0.33 eV (29% of the mean size) in rev-vdW-DF2, 0.49 (43%) in r²SCAN+rVV10, 0.33 (29%) in optB88-vdW and 0.29 (25%) in RPBE. In rev-vdW-DF2, all of them were too strong. RPBE's error is mostly that of NH₃ and two alkanes, which it binds too weakly or not at all. In rev-vdW-DF2, 7 differences between them of over 0.2 eV (0.61 on average) were 25% off, and 100% had the right sign. So rev-vdW-DF2 missed our pass mark (0.2 eV and 25%, with differences under 50% off and 85% right in sign). Trends between faces are barely tested. No measured case had a halogen, a precursor or a large ligand, or was on Mo or a compound.", "That check is of clean faces. Among spectators only two values were checked, water's binding among O on Ru and CO's barrier to burning among O on Rh (with 0.44 of a layer, against the measured 0.5), and the mean absolute error was 0.18 eV (20% of the mean size) in rev-vdW-DF2, 0.33 (37%) in r²SCAN+rVV10, 0.18 (21%) in optB88-vdW and 0.27 (30%) in RPBE. These are too few for a pass.", "A lower arrangement may exist. A fragment that is no step's reactant has seldom had such a start.", "Of 161 random states and tops on covered faces, a search twice as long from another seed found one lower by over 0.1 eV for 29 (18%), by 1.12 eV at most, and only a higher one for 25. It found one for 1 of the 2 that had none.", "In 14 random cases with no spin in the narrower cells, VASP's r²SCAN+rVV10 gave the saddles' heights over their two ends within 0.008 eV of this program's on average (1.0% of their mean size), and 0.04 eV at worst."], "search": "The learned potential PET-MAD relaxed 56 starts, and then 32 changes to the lowest. Another learned potential relaxed the lowest again. DFT relaxed 4 of the proposed structures.", "reaction": "0.5 H2(g) → H*", "its_energy_eV": {"covered": {"rev-vdW-DF2": -0.6, "r²SCAN+rVV10": -0.67, "optB88-vdW": -0.46, "RPBE": -0.48, "range": "0.21 eV, 38% of their mean size (0.21 eV without RPBE)", "signs": "agree"}, "clean": {"rev-vdW-DF2": -0.62, "r²SCAN+rVV10": -0.73, "optB88-vdW": -0.56, "RPBE": -0.47}}, "rise_from_the_clean_face_eV": {"rev-vdW-DF2": 0.02, "r²SCAN+rVV10": 0.05, "optB88-vdW": 0.09, "RPBE": -0.01, "range": "0.10 eV, of values near zero (0.07 eV without RPBE)", "signs": "too near zero to tell"}, "in_rev-vdW-DF2": {"bonded": "H to 3 Ru", "bonded_on_the_clean_face": "H to 3 Ru", "bonds_to_the_slab_Å": {"H1–Ru(s)": [1.9, 1.91, 1.91]}, "bader_charge_e": -0.27, "work_function_eV": {"the_layer_alone": 4.05, "with_it": 4.1}, "wavenumbers_cm-1": "790 801 1083", "to_the_nearest_spectators_Å": ["H1–H(l) 4.93", "H1–H(l) 5.05"], "structure_Å": "H1 0.00 0.00 0.96; Ru(s) 0.01 -1.59 -0.10; Ru(s) -1.37 0.79 -0.09; Ru(s) 1.38 0.78 -0.10; H(l) 2.77 -3.54 2.97; H(l) -1.31 -4.73 2.14"}, "notes": ["Some of the clean face's values are from a cell of another width."], "run_times": ["a search for a fragment's layers with the learned potential PET-MAD (212 atoms): 4,407 s on 16 vCPUs (AMD EPYC).", "anneals by molecular dynamics, and relaxations with a learned potential, and not DFT (132 atoms): 113 s on one shared H100.", "relaxations with a learned potential, and not DFT, 2 runs (132 to 133 atoms): 1 to 2 s each on one shared H100.", "rev-vdW-DF2 relaxation of a slab in our DFT code, 8 runs (132 to 133 atoms): 158 to 712 s each on 16 vCPUs (AMD EPYC, Intel Xeon).", "a run of our DFT code that needed more memory (132 atoms): 815 s on 16 vCPUs (AMD EPYC).", "rev-vdW-DF2 single point on a slab in our DFT code, with a search for lower electronic states (132 atoms): 463 s on 32 vCPUs (AMD EPYC).", "a search for a fragment's poses with the learned potential PET-MAD (101 atoms): 45 s on 16 vCPUs (AMD EPYC).", "a search for a fragment's poses among spectators with the learned potential PET-MAD (133 atoms): 348 s on 16 vCPUs (Intel Xeon).", "r²SCAN+rVV10 single point on a slab in our DFT code, with a search for lower electronic states, 2 runs (132 to 133 atoms): 349 to 803 s each on 16 vCPUs (AMD EPYC, Intel Xeon).", "optB88-vdW single point on a slab in our DFT code, with a search for lower electronic states, 2 runs (132 to 133 atoms): 102 to 172 s each on 16 vCPUs (AMD EPYC).", "RPBE single point on a slab in our DFT code, with a search for lower electronic states, 2 runs (132 to 133 atoms): 103 to 119 s each on 16 vCPUs (AMD EPYC).", "rev-vdW-DF2 single point on a slab in our DFT code, with a search for lower electronic states, 2 runs (132 to 133 atoms): 83 to 1,593 s each on 16 vCPUs (AMD EPYC, Intel Xeon).", "rev-vdW-DF2 force constants of an adsorbate by finite differences in our DFT code (133 atoms): 470 s on 16 vCPUs (Intel Xeon)."]}